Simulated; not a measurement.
{"formula": "Zr2Ti2In3", "space_group": "Cmmm", "property": "Bader charges", "method": {"name": "r²SCAN, with Bader's analysis of the density", "program": "our DFT code", "known_error": "In our tests on over 100 crystals, our DFT code's and VASP's mean charges of an element differed by 0.01 e in the median, and by about 0.3 e at most, in perchlorates, where our DFT code's match a calculation with all the electrons."}, "notes": ["Sites are numbered by element in the order of the structure's list, and are given only where an element's atoms differ by 0.05 e or more.", "A Bader charge is not an oxidation state: in a salt it's usually smaller, and in an alloy it also counts how the atoms share the space.", "Our own script averages the atoms' charges, and gives any maximum of the density on a bond between two like atoms of a non-metal or metalloid to those atoms.", "Electrons between the atoms, as in an electride, count as an atom's unless the density has a maximum there.", "The remaining notes are on the crystal's structure and ground state.", "r²SCAN can give a metal moments that are too large, or that the real one lacks, and can choose the wrong order."], "values": {"mean_charges_e": {"Zr": 0.78, "Ti": 0.65, "In": -0.96}, "charges_of_unlike_sites_e": {"In1": -0.86, "In2": -1.0}, "mean_basin_volumes_Å3": {"Zr": 18.6, "Ti": 14.9, "In": 25.9}}, "structure": {"cell": {"a": 4.595, "b": 20.77, "c": 3.03}, "sites": [["Zr", "4i", 0, 0.0737, 0], ["Ti", "4i", 0, 0.214, 0], ["In", "2c", 0.5, 0, 0.5], ["In", "4j", 0, 0.3445, 0.5]], "relaxed_in": "r²SCAN", "starting_structure": "a calculated one from the Alexandria database"}, "ground_state": {"method": "r²SCAN", "program": "our DFT code", "energy_above_hull_meV_per_atom": 52, "magnetic_order": "antiferromagnetic"}, "run_times": {"this_property": ["Our DFT code, r²SCAN single point with Bader charges (14 atoms, 312 k-points, spin-polarised): 37 s on 16 vCPUs (AMD EPYC)."]}}